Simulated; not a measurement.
{"formula": "ScOBr", "space_group": "Pmmn", "property": "vacancy", "of": {"defect": "Sc vacancy", "charge": 0}, "method": {"name": "r²SCAN+rVV10 supercell, relaxed in a fixed cell", "program": "dft", "known_error": "In 25 pure metals the vacancy's energy was 0.3 eV from the measured one on average and up to 1.1 eV off, and five vacancies other than O's in compounds with a gap were 0.2 to 1.1 eV too low; no alloy or metallic compound was checked, and of magnetic compounds only two oxides, whose O vacancies were 0.3 and 0.9 eV too high."}, "notes": ["It is in a supercell of 72 atoms that repeats every 11.7 Å.", "In the compound the chemical potential of Sc is at most its element's, and wherever it is lower, the vacancy costs less by as much.", "Only the neutral defect was calculated, though in a crystal with a gap a charged one may cost less.", "The remaining notes are on the crystal's structure and ground state.", "The gap in r²SCAN+rVV10 is typically 20 to 30% too narrow, by our tests."], "caution": "Some of these results are doubtful; see the notes after them.", "structure": {"origin_choice": 2, "cell": {"a": 3.547, "b": 3.936, "c": 8.656}, "sites": [["Sc", "2a", 0.25, 0.25, 0.1066], ["O", "2b", 0.25, 0.75, 0.0319], ["Br", "2b", 0.25, 0.75, 0.6654]], "relaxed_in": "r²SCAN+rVV10", "starting_structure": "a measured one from the Crystallography Open Database"}, "values": {"formation_energy_with_its_atom_put_in_its_element_eV": 11.44, "the_same_with_no_atom_moved_eV": 13.83, "element_as": "hcp Sc (space group P6_3/mmc, ferromagnetic in r²SCAN+rVV10, unlike the real metal; the moments lower that metal by about 40 meV per Sc atom)", "change_of_net_moment_muB": null}, "ground_state": {"method": "r²SCAN+rVV10", "program": "dft", "energy_above_hull_meV_per_atom": 0, "magnetic_order": "none"}, "notes_on_the_results": {"notes": ["Relaxing moves the nearest atoms: 4 O by 0.20 Å outwards on average. The only distance that shortens by 0.4 Å or more, to under 3.6 Å, is Br–Br, from 3.55 to 2.32 Å. One further Br atom moves by 1.5 Å.", "It has a moment of 0.48 μB. This cell's electrons don't divide between the spins in whole numbers, as a lone defect's would, so its moment is unsure. The crystal's gap in r²SCAN+rVV10 is 3.76 eV, and the vacancy leaves 2.0 empty states in it, about 1.7 eV above the valence band, and 1.0 holes in the valence band or near it. Electrons or holes crowd the band of so small a cell, and an estimate of that, 0.12 eV, has been taken off the energy. Even so, the vacancy's energy can lie 0.5 eV from a lone one's.", "Many real oxides, nitrides and halides trap a hole on one or two anions beside a cation's vacancy, and a functional without exact exchange tends to spread it. So such a vacancy's empty levels may lie much deeper in the gap, and nothing here shows that it is a shallow acceptor.", "A learned potential (PET-OMat) gave DFT its first guess. It also pushed the atoms around this vacancy to look for other minima, and the lowest that it reached in that way led DFT to a higher form. Seven further starting structures for DFT had a new bond between two of the vacancy's anions, or one anion moved into the empty site. One of the first kind gave the lowest form, though those anions moved apart again. Also relaxed: the same site from its first guess, 0.13 eV higher (its largest move is Br's 0.62 Å and its shortest new contact is Br–Br at 2.32 Å); the same site from a pushed guess, 0.21 eV higher (its largest move is Br's 2.69 Å and its shortest new contact is Br–O at 2.27 Å); the same site from a starting structure with bonded anions, 2.28 eV higher (its largest move is O's 1.11 Å and its shortest new contact is O–O at 1.48 Å).", "The remaining notes are on the crystal's structure and ground state.", "Learned potentials relaxed some other structures of this formula and put them higher, and DFT didn't calculate them, so one may still be lower."]}, "run_times": {"this_property": ["The learned potential PET-OMat, relaxations of a supercell with a vacancy (71 atoms, 1 defect position): 55 s on 16 vCPUs (AMD EPYC).", "r²SCAN+rVV10 relaxation in a fixed cell, 21 runs (9 k-points): from 45 s (72 atoms, 5 steps) to 4.4 min (71 atoms, 31 steps) on 16 vCPUs, summing to 47 min.", "r²SCAN+rVV10 single point, 25 runs (71 atoms, spin-polarised): from 47 s to 2.7 min (both of those: 9 k-points) on 16 vCPUs, summing to 40 min.", "r²SCAN+rVV10 single point, 2 runs (6 atoms): 5 s (108 k-points) and 7 s (192 k-points) on 4 vCPUs (Intel Xeon).", "Together these used 23 vCPU-hours.", "Its runs, timed or not, include those on the perfect crystal, but not any shared ones behind its element's energy."]}}